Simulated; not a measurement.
{"formula": "CsYSeS", "space_group": "P6_3mc", "property": "orbital make-up of the electronic states", "method": {"name": "r²SCAN+rVV10, with Löwdin's projections of the states", "program": "our DFT code", "known_error": "In our tests on 61 crystals, our DFT code and VASP agreed within 0.05 eV on a centre and 1 point on a share nine times in ten, but another choice of orbitals often changes a share by 10 to 60% of itself, and typically moves a centre by 0.1 eV, or by 0.3 for an early metal's d and 0.7 for a metal's p."}, "notes": ["Our DFT code projects the states on free atoms' orbitals, made orthogonal by Löwdin's method, and our own script averages over energy, so counts and shares are approximate.", "A shell's centre is the mean energy of the middle 80% of its filled states, over all its element's atoms, and its marks are the means around their 10% and 90% points. Its count includes its share of the bonds, so a formally empty shell has one too.", "Energies are from the valence-band top, and states are counted down to −17 eV. A shell may have gaps between its marks, so its centre is a mean and needn't be a level. Weight in a distant band can pull a mark far out, and the centre too.", "The shares of the highest filled and the lowest empty state are means over any states that are degenerate with them. Those within 0.3 eV can differ, since a flatter band nearby can outweigh that state.", "The rest of the states lies in shells that aren't named, such as most elements' outer s, or in no orbital, as between the atoms. Most metals' empty p shells aren't projected on, so their neighbours' counts and shares take in part of that weight.", "The empty d shell of Cs isn't projected on, so the other atoms' shares take in part of that weight.", "The d shell of Y is wide enough to take in part of the neighbours' states, so its weight in the filled states can be too high.", "These states are calculated without spin–orbit coupling, which would split Cs 5p and Se 4p.", "The remaining notes are on the crystal's structure and ground state.", "The gap in r²SCAN+rVV10 is typically 20 to 30% too narrow, by our tests."], "values": {"filled_shells": {"Cs 5p": {"electrons_per_atom": 6.0, "centre_eV": -8.16, "lower_mark_eV": -8.7, "upper_mark_eV": -7.9}, "Y 4d": {"electrons_per_atom": 1.7, "centre_eV": null, "lower_mark_eV": null, "upper_mark_eV": -0.9}, "Se 4p": {"electrons_per_atom": 4.9, "centre_eV": -1.25, "lower_mark_eV": -2.4, "upper_mark_eV": -0.4}, "S 3p": {"electrons_per_atom": 5.0, "centre_eV": -1.69, "lower_mark_eV": -2.6, "upper_mark_eV": -0.6}}, "shares_within_0.3_eV_of_the_valence_band_top_percent": {"Se 4p": 63, "S 3p": 30, "Y 4d": 4, "the rest": 3}, "shares_within_0.3_eV_of_the_conduction_band_bottom_percent": {"Y 4d": 64, "S 3p": 3, "Se 4p": 2, "the rest": 30}, "shares_of_the_highest_filled_state_percent": {"Se 4p": 66, "S 3p": 31, "Y 4d": 2, "the rest": 2}, "shares_of_the_lowest_empty_state_percent": {"Y 4d": 64, "S 3p": 3, "Se 4p": 1, "the rest": 32}}, "structure": {"cell": {"a": 4.134, "c": 16.313}, "sites": [["Cs", "2b", "1/3", "2/3", 0], ["Y", "2a", 0, 0, 0.2428], ["Se", "2b", "1/3", "2/3", 0.3408], ["S", "2b", "1/3", "2/3", 0.6553]], "relaxed_in": "r²SCAN+rVV10", "starting_structure": "a calculated one from the Open Quantum Materials Database"}, "ground_state": {"method": "r²SCAN+rVV10", "program": "our DFT code", "energy_above_hull_meV_per_atom": 4, "magnetic_order": "none"}, "notes_on_the_results": {"notes": ["Part of Y 4d lies far down, among the s bands, which pull its lower mark down to −11.1 eV, and can pull its centre too, which comes out at −2.69 eV, so neither is given as a value.", "The highest energy at which Cs 5p holds most of the states is −7.73 eV, and the next band begins 4.60 eV above that."]}, "run_times": {"this_property": ["Our DFT code, r²SCAN+rVV10 single point with density of states (8 atoms, 147 k-points, 1,024-point k-mesh for the density of states): 18 s on 16 vCPUs (Intel Xeon)."]}}